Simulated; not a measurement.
{"formula": "Rh12Ir3Cu", "space_group": "P4/mmm", "property": "Mössbauer parameters", "of": {"nucleus": "193Ir"}, "method": {"name": "r²SCAN", "program": "dft", "known_error": "These runs use's own PAW data, which differ from the ground state's."}, "notes": ["Spin–orbit coupling is left out, which can move the gradients at and beside Ir. In our tests it moved some heavy elements' by next to nothing, and Bi's in Bi₂Se₃ by over half."], "caution": "Some of these results are doubtful; see the notes after them.", "values": {"sites": {"Ir1": {"isomer_shift_mm_per_s": 0.69, "quadrupole_splitting_mm_per_s": 0.16, "Vzz_1e21_V_per_m2": 1.01, "asymmetry": 0, "Vzz_axis": "along c"}, "Ir2": {"isomer_shift_mm_per_s": 0.73, "quadrupole_splitting_mm_per_s": -0.19, "Vzz_1e21_V_per_m2": -1.21, "asymmetry": 0, "Vzz_axis": "along c"}}, "mean_isomer_shift_mm_per_s": 0.71}, "structure": {"cell": {"a": 3.802, "c": 15.17}, "sites": [["Rh", "1a", 0, 0, 0], ["Rh", "1b", 0, 0, 0.5], ["Rh", "2g", 0, 0, 0.2501], ["Rh", "4i", 0, 0.5, 0.126], ["Rh", "4i", 0, 0.5, 0.3759], ["Ir", "1c", 0.5, 0.5, 0], ["Ir", "2h", 0.5, 0.5, 0.2529], ["Cu", "1d", 0.5, 0.5, 0.5]], "relaxed_in": "r²SCAN", "starting_structure": "a calculated one from the Alexandria database"}, "ground_state": {"method": "r²SCAN", "program": "dft", "energy_above_hull_meV_per_atom": 25, "magnetic_order": "none"}, "notes_on_the_results": {"notes": ["The parameters are for atoms at rest. Velocities are for the γ ray of 73 keV. The splitting has the sign of eQVzz, for the ground level's tabulated quadrupole moment Q of +751 mb (Stone, IAEA, INDC(NDS)-0833, 2021). A site's number counts its element's sites in the structure's order.", "At Ir2, a coarser mesh of k-points changes the quadrupole splitting by 0.01 mm/s.", "By Löwdin's projections in the DFT code, Ir1's d orbitals hold 7.85 electrons, and dxy + dx²−y² − (dxz + dyz)/2 − dz² is 0.00, with z along the axis of Vzz; Ir2's d orbitals hold 7.81 electrons, and dxy + dx²−y² − (dxz + dyz)/2 − dz² is +0.01, with z along the axis of Vzz. These counts move charge from anions to cations, so they compare only between sites with like neighbours, and to about 0.03 electron. A positive imbalance makes Vzz more positive, but uneven p orbitals, which aren't counted, often outweigh it.", "The isomer shift is against Ir metal, from the density at the nucleus by a straight line that is fitted to the measured shifts of 7 sites. So few sites make the known error itself unsure, and five of them are complex ions, which we calculated in salts of our own choice."]}, "run_times": {"this_property": ["r²SCAN single point with electric field gradients (16 atoms, 864 k-points): 4.2 min on 4 vCPUs (Intel Xeon).", "r²SCAN single point with electric field gradients on a coarser k-mesh as a check (16 atoms, 392 k-points): 81 s on 4 vCPUs (Intel Xeon).", "r²SCAN single point (16 atoms, 972 k-points): 52 s on 16 vCPUs (Intel Xeon).", "Together these used 36 vCPU-minutes."]}}